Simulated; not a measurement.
{"formula": "SrS3", "space_group": "P-42_1m", "property": "surface energy and band edges", "of": {"face": "(1 0 1)", "termination": "S, with Sr at 0.54 Å beneath it as cut"}, "method": {"name": "r²SCAN on a slab, with HSE06 for the band edges that are marked so", "program": "dft", "known_error": "In our tests on ten faces, ionisation energies were on average 0.4 eV off in HSE06 and 0.8 in r²SCAN, and up to 1.1 and 1.7 too low (MgO), and seven faces' affinities 0.3 and 0.4 eV off on average, and up to 0.9 and 1.2; the surface energy is untested."}, "notes": ["The band edges are the crystal's own, and leave out the face's states in the gap.", "The cut breaks 18.9 Sr–S (3.10 to 3.46 Å) bonds per nm², for the two new faces together.", "The slab is bare and stoichiometric. A learned potential (PET-OMat) chose its cut and starting positions, from which r²SCAN relaxed it, with its middle held. A reconstruction may have been missed.", "The remaining notes are on the crystal's structure and ground state.", "The gap in r²SCAN is typically 20 to 30% too narrow, by our tests."], "caution": "The crystal's structure or ground state is in some doubt; see the notes after the results.", "values": {"surface_energy_J_per_m2": 0.38, "ionisation_energy_eV": 4.95, "electron_affinity_eV": 3.08, "ionisation_energy_hse06_eV": 5.38, "electron_affinity_hse06_eV": 2.8, "gap_at_face_eV": 1.72, "filled_surface_states_above_valence_top_eV": 0.15, "tensile_surface_stress_averaged_over_directions_N_per_m": 0.5, "outer_atoms_move_out_from_slab_middle_A": {"S": 0.05}}, "structure": {"cell": {"a": 6.752, "c": 3.961}, "sites": [["Sr", "2a", 0, 0, 0], ["S", "2c", 0, 0.5, 0.1936], ["S", "4e", 0.1846, 0.6846, 0.4734]], "relaxed_in": "r²SCAN", "starting_structure": "a calculated one from the Materials Cloud three-dimensional crystals database, as copied in the data set Massive Atomic Diversity", "slab": {"atoms": 48, "thickness_A": 20.5, "surface_cell": {"a": 6.75, "b": 7.83, "gamma": 90.0}}}, "ground_state": {"method": "r²SCAN", "program": "dft", "energy_above_hull_meV_per_atom": 40, "magnetic_order": "none"}, "notes_on_the_results": {"notes": ["The remaining notes are on the crystal's structure and ground state.", "Another structure of this formula, one from the Materials Project in space group Aea2, lies 7 meV per atom below the crystal."]}, "run_times": {"this_property": ["The learned potential PET-OMat, first guess at the structure, which DFT may not use (8 atoms): 7 s on 4 vCPUs (AMD EPYC).", "The learned potential PET-OMat, screening and relaxations of candidate slabs, 3 runs (at most 128 atoms): from 42 s (1 face) to 3.1 min (12 faces) on 16 vCPUs, summing to 4.5 min.", "r²SCAN relaxation in a fixed cell, 6 runs (cell with vacuum): from 11 s (16 atoms, 15 k-points, 6 steps) to 36 s (48 atoms, 9 k-points, 6 steps) on 16 vCPUs (AMD EPYC), summing to 2.1 min.", "r²SCAN single point, 11 runs: from 7 s (8 atoms, 63 k-points) to 56 s (32 atoms, 9 k-points, cell with vacuum) on 4 vCPUs (AMD EPYC), summing to 4.2 min.", "r²SCAN single point (48 atoms, 9 k-points, cell with vacuum): 21 s on 16 vCPUs (AMD EPYC).", "r²SCAN single point with band energies, 3 runs (cell with vacuum): from 22 s (40 atoms, 9 k-points, bands at 10 k-points) to 38 s (48 atoms, 9 k-points, bands at 16 k-points) on 16 vCPUs (AMD EPYC), summing to 88 s.", "r²SCAN single point with band energies, 2 runs (8 atoms, 54 k-points, bands at 1 k-point): 7 s each on 4 vCPUs (AMD EPYC).", "HSE06 single point with band energies (8 atoms, 54 k-points, bands at 3 k-points): 11 s on 16 vCPUs (AMD EPYC).", "HSE06 single point, 3 runs (cell with vacuum): from 50 s (16 atoms, 8 k-points) to 9.4 min (32 atoms, 4 k-points) on 16 vCPUs (AMD EPYC), summing to 12 min.", "Together these used 5.8 vCPU-hours.", "These runs were for 3 cuts of its faces together."]}}